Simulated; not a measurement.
{"material": "amorphous SiO₂/largely crystalline HfO₂ with an oxide layer of 50% La and 50% Pa", "family": "dipole layers between amorphous silica and largely crystalline hafnia", "design": {"dopant": "La", "codopant": "Pa", "share": 50}, "added_cations_1e14_per_cm2": {"La": 3.63, "Pa": 3.63}, "method": "Learned potentials made this structure. NEP89 quenched the two films, and PET-MAD relaxed them, and then, with every mass set to 25 u, melted the middle of the stack at 5000 K, held it at 3200 K for 4.5 ps, cooled it to 1400 K in 9 ps and then to 100 K, and relaxed it. r²SCAN at 500 eV (PAW, Γ point, dipole correction) then relaxed it for up to 12 steps, towards 0.12 eV/Å. Atoms tagged 0 stayed where the potentials put them, and those tagged 2 moved as one body. The undoped stacks' and crystalline oxides' values were calculated beforehand in the DFT code, with the same PAW files. A threshold shift is the vacuum step of a blank, which is the same stack with a layer of HfO₂, less this stack's.", "check_against_measurements": "This method missed its check: for six elements, differences between mean shifts were 0.32 V off, where 0.25 was allowed and predicting no change gives 0.44. That supports a large change's direction, and not its size. The other quantities are unchecked. No measured shift was compared for Pa.", "limits": "There is no silicon channel, gate metal or fixed charge, and the layer was put at the interface by hand. The potentials have no explicit long-range electrostatics. PET-MAD's energies favour large dipoles more than r²SCAN's do, so it probably exaggerates differences between layers. The slab's free faces can set its gap. The melt's height is fixed by an assumed volume for each oxide, which the added thickness mostly repeats.", "note": "This is one small glass. Its step scatters from glass to glass by 0.6 to 1.2 V, depending on the layer, so only the mean of many is a prediction. A state's shares are as the DFT code divides it among the atoms, and another division would give other shares.", "zero_of_the_shifts": "The blank only adds HfO₂ to HfO₂, which should shift nothing, yet its vacuum step lies 0.26 ± 0.05 V from that of the stack with no layer, for an unknown cause. So the zero of these shifts is unsure by about that much, and those from the blank were mostly more negative than the measured ones.", "threshold_shift_of_all_cells_V": {"mean": -0.387, "standard_error": 0.07, "cells": 128, "mean_from_the_stack_with_no_layer": -0.122}, "r2SCAN": {"vacuum_step_hafnia_less_silica_eV": -0.943, "slab_gap_eV": 2.866, "highest_filled_state_shares": {"O": 0.94, "Si": 0.0, "Hf": 0.04, "La": 0.01, "Pa": 0.01}, "lowest_empty_state_shares": {"O": 0.12, "Si": 0.0, "Hf": 0.01, "La": 0.0, "Pa": 0.86}, "threshold_shift_V": -0.683, "largest_force_left_eV_per_angstrom": 0.492, "dopants": {"La": {"effective_coordination_number": 5.41, "oxygen_bond_angstrom": 2.445, "share_of_its_oxygens_on_Si": 0.38, "share_of_its_oxygens_on_Hf": 0.62}, "Pa": {"effective_coordination_number": 5.45, "oxygen_bond_angstrom": 2.174, "share_of_its_oxygens_on_Si": 0.43, "share_of_its_oxygens_on_Hf": 0.52}}, "Si_O_Si_bridges": 39, "oxygens_on_one_Si": 18, "O_O_bonds": 0}, "structure_from_the_learned_potentials": {"cell_angstrom": [10.5, 10.5, 30.0], "elements": "O Si O O O O O O O O O O O Si Si Si O O Si Si O O O O Si Si O Si Si O Si O Si O O O O Si O Si Si O O O Si O O O O O Si O O O O O O O Si O Si O Si O O Si Si Si Si O O O O Hf O O O Hf O O O Hf O O Hf O O Hf Hf O O Hf O O O O Hf O O O O Hf Hf O Hf O Hf Hf O Hf O O O Hf O O Hf O O Hf O O O Hf Hf O Hf O O O O Hf Hf O O Hf O O O O O Hf O O La O Pa O O O O O La O O La O O Pa O O Pa O Pa O La O O", "tags": "100110001110111100110010000011100110110001111101011010011110000111001100121121222111221122211111122121222221211212221121221121112212211221112221111111111111111111111111", "positions_angstrom": [[9.1, 10.093, 12.302], [8.002, 7.991, 6.213], [7.133, 3.147, 7.584], [7.8, 6.624, 9.655], [0.584, 4.248, 12.117], [8.863, 3.274, 5.676], [6.727, 7.056, 5.826], [1.797, 2.548, 8.663], [1.894, 5.809, 13.749], [8.711, 3.622, 11.16], [2.729, 5.569, 11.21], [3.029, 1.208, 6.749], [9.994, 6.765, 13.947], [8.42, 6.611, 13.671], [1.168, 3.83, 16.541], [5.98, 6.749, 15.316], [7.755, 9.486, 5.551], [6.931, 1.698, 5.327], [7.137, 3.23, 11.122], [2.113, 4.75, 12.511], [6.109, 5.636, 7.959], [7.339, 0.576, 7.687], [0.224, 2.015, 10.702], [2.779, 5.827, 8.564], [5.842, 5.8, 6.372], [6.678, 1.872, 8.454], [9.803, 2.257, 8.132], [6.895, 0.259, 6.128], [8.316, 8.914, 11.495], [1.092, 7.744, 15.626], [0.799, 6.35, 14.841], [10.271, 7.116, 8.344], [10.006, 3.238, 6.813], [2.91, 7.982, 10.173], [6.578, 2.807, 12.568], [5.298, 10.439, 6.131], [6.387, 4.501, 10.412], [10.005, 0.515, 13.303], [10.113, 4.796, 7.259], [2.876, 5.554, 6.965], [8.895, 7.682, 9.002], [6.98, 1.997, 10.026], [10.005, 10.47, 14.816], [8.118, 7.571, 12.366], [10.08, 3.054, 11.778], [0.511, 5.226, 15.981], [8.03, 8.326, 7.797], [8.1, 5.024, 13.617], [1.516, 6.285, 6.38], [7.474, 7.236, 14.829], [4.516, 8.708, 13.741], [4.183, 9.732, 8.296], [2.573, 0.794, 15.325], [0.881, 2.665, 6.164], [4.234, 6.1, 6.241], [9.421, 8.539, 10.283], [5.93, 5.126, 15.386], [7.054, 9.439, 10.673], [3.312, 6.424, 9.991], [3.01, 3.944, 6.771], [10.464, 6.344, 6.92], [6.355, 4.455, 5.556], [4.367, 0.51, 7.334], [9.685, 2.103, 13.082], [0.723, 0.132, 9.044], [6.378, 5.835, 9.527], [2.219, 2.569, 7.083], [7.271, 3.165, 5.971], [0.482, 1.698, 9.122], [4.999, 6.653, 9.985], [9.401, 7.14, 5.914], [5.075, 1.674, 8.237], [9.06, 1.713, 18.804], [9.122, 10.112, 24.245], [0.054, 10.032, 20.291], [7.887, 1.36, 15.549], [5.622, 8.649, 22.852], [9.272, 5.975, 20.466], [2.122, 0.872, 22.665], [2.123, 3.397, 22.854], [7.373, 0.906, 24.621], [3.929, 7.708, 17.712], [7.729, 4.625, 20.097], [0.056, 2.676, 16.469], [7.371, 7.53, 23.142], [3.871, 6.157, 24.613], [5.742, 7.673, 16.614], [1.566, 9.638, 14.922], [2.123, 10.114, 24.246], [3.873, 8.965, 24.673], [9.12, 0.866, 22.662], [5.495, 1.097, 20.49], [5.357, 6.761, 19.144], [0.582, 4.866, 20.367], [7.112, 10.016, 20.547], [5.163, 9.229, 18.535], [5.63, 8.538, 20.347], [3.873, 0.906, 24.617], [2.123, 8.647, 22.854], [3.342, 4.76, 20.434], [5.623, 6.123, 22.66], [2.1, 6.405, 20.501], [3.872, 2.282, 23.146], [9.122, 3.392, 22.857], [5.622, 4.866, 24.242], [7.369, 3.716, 24.672], [3.871, 7.533, 23.143], [9.531, 0.944, 16.707], [7.371, 8.964, 24.668], [2.723, 0.386, 17.406], [3.925, 7.372, 21.081], [0.374, 3.713, 24.672], [7.209, 7.211, 21.029], [5.623, 10.115, 24.245], [9.124, 8.644, 22.854], [0.37, 6.154, 24.622], [8.874, 0.591, 20.499], [8.619, 9.831, 17.479], [9.126, 6.116, 22.661], [2.011, 0.179, 20.547], [2.117, 6.121, 22.663], [3.873, 3.716, 24.671], [5.318, 2.591, 15.07], [7.458, 3.014, 18.744], [0.372, 7.527, 23.147], [4.131, 1.836, 17.328], [1.898, 3.301, 20.018], [2.212, 6.974, 18.647], [0.373, 8.963, 24.673], [7.372, 6.157, 24.613], [1.84, 3.905, 18.055], [2.122, 4.865, 24.245], [7.371, 2.279, 23.147], [0.359, 7.362, 21.028], [3.228, 9.114, 16.474], [0.373, 2.278, 23.146], [5.622, 3.399, 22.851], [6.295, 1.394, 18.665], [4.231, 10.063, 20.822], [0.586, 2.07, 21.052], [5.625, 0.873, 22.664], [9.122, 4.864, 24.245], [0.37, 0.904, 24.617], [2.086, 1.485, 19.067], [1.355, 9.579, 10.878], [3.025, 3.48, 12.788], [7.253, 3.333, 14.757], [9.259, 6.791, 18.781], [2.398, 9.497, 18.975], [7.565, 3.63, 16.898], [5.061, 8.603, 12.197], [7.332, 2.109, 21.009], [3.837, 1.539, 13.52], [5.246, 9.961, 14.462], [3.816, 2.206, 20.986], [0.178, 8.404, 18.231], [2.915, 8.981, 13.581], [1.062, 0.158, 12.972], [4.275, 3.842, 16.792], [2.494, 3.554, 15.625], [3.851, 5.798, 16.902], [4.89, 9.297, 10.298], [3.549, 0.119, 11.085], [5.57, 5.253, 20.488], [5.504, 3.94, 18.856], [6.399, 10.068, 16.655], [0.796, 10.36, 16.937], [4.823, 7.213, 14.279]]}, "structure_after_r2SCAN": {"cell_angstrom": [10.5, 10.5, 30.0], "elements": "O Si O O O O O O O O O O O Si Si Si O O Si Si O O O O Si Si O Si Si O Si O Si O O O O Si O Si Si O O O Si O O O O O Si O O O O O O O Si O Si O Si O O Si Si Si Si O O O O Hf O O O Hf O O O Hf O O Hf O O Hf Hf O O Hf O O O O Hf O O O O Hf Hf O Hf O Hf Hf O Hf O O O Hf O O Hf O O Hf O O O Hf Hf O Hf O O O O Hf Hf O O Hf O O O O O Hf O O La O Pa O O O O O La O O La O O Pa O O Pa O Pa O La O O", "tags": "100110001110111100110010000011100110110001111101011010011110000111001100121121222111221122211111122121222221211212221121221121112212211221112221111111111111111111111111", "positions_angstrom": [[9.121, 10.208, 12.186], [8.002, 7.991, 6.213], [7.133, 3.147, 7.584], [7.793, 6.63, 9.659], [0.498, 4.368, 11.992], [8.863, 3.274, 5.676], [6.727, 7.056, 5.826], [1.797, 2.548, 8.663], [1.758, 5.976, 13.576], [8.623, 3.737, 11.062], [2.721, 5.658, 11.158], [3.029, 1.208, 6.749], [9.742, 6.574, 13.621], [8.152, 6.657, 13.468], [1.001, 3.897, 16.263], [5.799, 6.808, 15.206], [7.755, 9.486, 5.551], [6.931, 1.698, 5.327], [7.06, 3.3, 11.083], [2.021, 4.859, 12.405], [6.109, 5.636, 7.959], [7.339, 0.576, 7.687], [0.156, 2.091, 10.692], [2.779, 5.827, 8.564], [5.842, 5.8, 6.372], [6.678, 1.872, 8.454], [9.803, 2.257, 8.132], [6.895, 0.259, 6.128], [8.235, 9.068, 11.41], [0.597, 7.878, 15.281], [0.546, 6.43, 14.579], [10.271, 7.116, 8.344], [10.006, 3.238, 6.813], [2.859, 8.062, 10.136], [6.503, 2.816, 12.518], [5.298, 10.439, 6.131], [6.268, 4.56, 10.414], [9.872, 0.702, 13.261], [10.113, 4.796, 7.259], [2.876, 5.554, 6.965], [8.895, 7.682, 9.002], [6.949, 2.049, 10.018], [9.722, 10.643, 14.756], [7.904, 7.767, 12.288], [9.984, 3.176, 11.69], [0.374, 5.295, 15.726], [8.03, 8.326, 7.797], [7.663, 5.121, 13.335], [1.516, 6.285, 6.38], [7.3, 7.266, 14.716], [4.265, 8.788, 13.682], [4.183, 9.732, 8.296], [2.529, 0.796, 15.5], [0.881, 2.665, 6.164], [4.234, 6.1, 6.241], [9.357, 8.597, 10.261], [5.708, 5.178, 15.285], [6.966, 9.628, 10.622], [3.298, 6.513, 9.947], [3.01, 3.944, 6.771], [10.464, 6.344, 6.92], [6.355, 4.455, 5.556], [4.367, 0.51, 7.334], [9.523, 2.278, 13.017], [0.712, 0.144, 9.134], [6.346, 5.888, 9.519], [2.219, 2.569, 7.083], [7.271, 3.165, 5.971], [0.474, 1.713, 9.136], [4.984, 6.764, 9.942], [9.401, 7.14, 5.914], [5.075, 1.674, 8.237], [8.898, 2.228, 18.556], [8.625, 10.381, 23.917], [-0.639, 10.254, 20.124], [7.675, 1.498, 15.521], [5.125, 8.917, 22.523], [9.062, 6.011, 20.204], [1.625, 1.14, 22.337], [1.626, 3.666, 22.525], [6.876, 1.174, 24.292], [3.553, 7.531, 17.24], [7.334, 4.885, 19.965], [-0.16, 2.805, 16.168], [6.874, 7.799, 22.813], [3.373, 6.425, 24.284], [5.543, 7.748, 16.489], [1.297, 9.775, 14.962], [1.626, 10.382, 23.918], [3.376, 9.233, 24.344], [8.623, 1.135, 22.334], [4.989, 1.466, 20.05], [4.788, 7.088, 18.834], [0.311, 5.049, 20.021], [6.398, 10.248, 20.166], [4.411, 9.619, 18.069], [4.938, 8.891, 19.989], [3.375, 1.175, 24.288], [1.625, 8.916, 22.526], [3.044, 5.072, 20.126], [5.126, 6.392, 22.332], [1.745, 6.652, 20.161], [3.375, 2.55, 22.818], [8.625, 3.66, 22.528], [5.125, 5.134, 23.914], [6.872, 3.985, 24.343], [3.374, 7.801, 22.815], [9.342, 1.185, 16.694], [6.874, 9.233, 24.34], [2.602, 0.249, 17.57], [3.443, 7.664, 20.793], [-0.124, 3.982, 24.343], [6.486, 7.493, 20.685], [5.126, 10.384, 23.917], [8.627, 8.912, 22.525], [-0.128, 6.423, 24.293], [8.156, 0.739, 19.823], [8.298, 10.299, 17.883], [8.628, 6.384, 22.332], [1.215, 0.396, 20.401], [1.619, 6.389, 22.334], [3.376, 3.984, 24.343], [5.123, 2.571, 15.132], [7.24, 3.393, 18.509], [-0.125, 7.795, 22.818], [3.859, 1.901, 17.756], [1.631, 3.447, 19.751], [1.833, 7.036, 18.265], [-0.124, 9.232, 24.345], [6.874, 6.426, 24.284], [1.696, 3.987, 17.756], [1.625, 5.133, 23.916], [6.874, 2.548, 22.818], [-0.07, 7.559, 20.659], [2.636, 8.998, 16.348], [-0.124, 2.547, 22.817], [5.125, 3.667, 22.523], [6.302, 1.614, 18.354], [3.713, 10.469, 20.429], [0.245, 2.351, 20.754], [5.128, 1.141, 22.336], [8.625, 5.132, 23.917], [-0.127, 1.172, 24.289], [1.6, 1.555, 18.857], [1.278, 9.619, 11.011], [2.907, 3.581, 12.702], [7.03, 3.459, 14.626], [8.843, 6.821, 18.539], [1.721, 9.499, 19.065], [7.502, 3.92, 16.65], [4.883, 8.692, 12.167], [6.862, 2.329, 20.667], [3.461, 1.59, 13.547], [5.002, 10.019, 14.432], [3.392, 2.593, 20.679], [-0.254, 8.558, 18.146], [2.677, 9.123, 13.52], [0.972, 0.443, 13.042], [4.003, 3.771, 16.688], [2.325, 3.462, 15.395], [3.459, 5.725, 16.483], [4.795, 9.392, 10.301], [3.425, 0.19, 11.095], [5.227, 5.634, 20.217], [5.235, 4.17, 18.596], [6.117, 10.357, 16.503], [0.486, 10.456, 16.866], [4.594, 7.29, 14.211]]}, "run_times": ["melt and quench of 2 cells with the learned potential PET-MAD, 64 runs (168 atoms): 1,933 to 6,230 s each on 4 vCPUs (AMD EPYC, Intel Xeon).", "r²SCAN relaxation, 128 runs (168 atoms): 371 to 2,107 s each on 16 vCPUs (AMD EPYC, Intel Xeon).", "HSE06 single point, 4 runs (168 atoms): 621 to 896 s each on 16 vCPUs (AMD EPYC, Intel Xeon)."]}